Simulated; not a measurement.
{"formula": "Nb3TeI7", "space_group": "P3m1", "property": "point defect", "of": {"defect": "interstitial H"}, "method": {"name": "HSE06 supercell at one k-point, with the atoms held where r²SCAN+rVV10 left them after a search in PBEsol, and corrected for its size", "program": "VASP 6.6.1, with our DFT code for the band gap and the permittivities, and pydefect 0.10.1 for the correction", "known_error": "Hydrogen's levels were 0.09 eV from measured ones on average in eight semiconductors."}, "notes": ["Charges from +1 to −1 were calculated, in a supercell of 55 atoms whose images lie 10.3 Å apart. There, at one mean-value k-point, away from Γ, VASP relaxed 14 defect structures with PBEsol, and then, with r²SCAN+rVV10, the best at each charge that the defect held. A relaxation stops, often at its first step in the second functional, once it is predicted to gain under 4 meV more in the first or 8 meV in the second, and that gain is counted. One that runs out of steps may have up to 50 meV left. The size correction (after Kumagai and Oba) uses a static permittivity of 7.4 to 11.0 by axis.", "Only its likeliest places were calculated, so a lower one may have been missed. Only the nearest neighbours are listed, so longer bonds may be left out."], "caution": "The crystal's structure or ground state is in some doubt; see the notes after the results.", "values": {"host_band_gap_eV": 1.17, "stable_charges": [1, 0], "transition_levels": [{"charges": "+1/0", "above_valence_band_eV": 0.53, "below_conduction_band_eV": 0.64}]}, "structure": {"cell": {"a": 7.67, "c": 6.949}, "sites": [["Nb", "3d", 0.132, 0.868, 0], ["Te", "1a", 0, 0, 0.2971], ["I", "1b", "1/3", "2/3", 0.7865], ["I", "3d", 0.5012, 0.4988, 0.2229], ["I", "3d", 0.8309, 0.1691, 0.7363]], "relaxed_in": "r²SCAN+rVV10", "starting_structure": "a calculated one from the Materials Project"}, "ground_state": {"method": "r²SCAN+rVV10", "program": "our DFT code", "energy_above_hull_meV_per_atom": 0, "magnetic_order": "none"}, "notes_on_the_results": {"notes": ["VASP then ran HSE06 on three of the defect's structures and on the perfect cell, with the atoms held. Those are the states that were stable in r²SCAN or might become so, and the hybrid hasn't tested any other charge. The valence-band top is the perfect cell's highest level, moved by r²SCAN's step from its k-point to the true top, and the gap of 1.2 eV is HSE06's by our DFT code. These values leave out spin–orbit coupling, which narrows the ground state's gap by 0.07 eV.", "As the Fermi level rises through the gap, the defect's charge goes from +1 to 0. (+1/0) lies 0.53 eV above the valence-band top and 0.64 eV below the conduction-band bottom. No negative state was found to be stable in the gap (though the crossing (0/−1) lies only 0.06 eV inside the conduction band).", "Counting from the valence-band top, the study from r²SCAN+rVV10's energies, in the same gap, has (+1/0) at 0.59 eV.", "At a charge of +1, it has 2 Nb at 1.83 Å and 1 Te at 2.23 Å. At a charge of 0, with one unpaired electron and 80% of the atoms' spin on two Nb, it has 2 Nb at 1.82 Å.", "The remaining notes are on the crystal's structure and ground state.", "At its size, the gap in r²SCAN+rVV10 is typically 20 to 40% too narrow, by our tests, and can be under half the real one."]}, "run_times": {"this_property": ["Our DFT code, r²SCAN single point, 2 runs (11 atoms): 13 s (36 k-points) and 23 s (150 k-points) on 4 vCPUs (AMD EPYC).", "Our DFT code, r²SCAN single point with band energies (11 atoms, 80 k-points, bands at 51 k-points): 15 s on 16 vCPUs (AMD EPYC).", "Our DFT code, r²SCAN single point with band energies (11 atoms, 80 k-points, bands at 10 k-points): 17 s on 4 vCPUs (AMD EPYC).", "Our DFT code, HSE06 single point (11 atoms, 48 k-points): 76 s on 16 vCPUs (Intel Xeon).", "Our DFT code, r²SCAN single point with band energies (11 atoms, 80 k-points, bands at 4 k-points): 14 s on 4 vCPUs (Intel Xeon).", "Our DFT code, r²SCAN DFPT Γ-point phonons, permittivity and Born charges with their ground state (11 atoms, 150 k-points, further k-points of its own for the field's response): 2.4 min on 16 vCPUs (Intel Xeon).", "pydefect, finite-size charge corrections, 16 runs: 2 to 3 s each on 4 vCPUs (AMD EPYC), summing to 39 s.", "Its runs, timed or not, include those on the perfect crystal, and the semilocal search for the defect's structures."]}}